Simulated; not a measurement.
{"material": "amorphous SiO₂/largely crystalline HfO₂ with an oxide layer of 75% Ac and 25% Lu", "family": "dipole layers between amorphous silica and largely crystalline hafnia", "design": {"dopant": "Ac", "codopant": "Lu", "share": 25}, "added_cations_1e14_per_cm2": {"Ac": 5.44, "Lu": 1.81}, "method": "Learned potentials made this structure. NEP89 quenched the two films, and PET-MAD relaxed them, and then, with every mass set to 25 u, melted the middle of the stack at 5000 K, held it at 3200 K for 4.5 ps, cooled it to 1400 K in 9 ps and then to 100 K, and relaxed it. r²SCAN at 500 eV (PAW, Γ point, dipole correction) then relaxed it for up to 12 steps, towards 0.12 eV/Å. Atoms tagged 0 stayed where the potentials put them, and those tagged 2 moved as one body. The undoped stacks' and crystalline oxides' values were calculated beforehand in the DFT code, with the same PAW files. A threshold shift is the vacuum step of a blank, which is the same stack with a layer of HfO₂, less this stack's.", "check_against_measurements": "This method missed its check: for six elements, differences between mean shifts were 0.32 V off, where 0.25 was allowed and predicting no change gives 0.44. That supports a large change's direction, and not its size. The other quantities are unchecked. No measured shift was compared for Ac. No measured shift was compared for Lu.", "limits": "There is no silicon channel, gate metal or fixed charge, and the layer was put at the interface by hand. The potentials have no explicit long-range electrostatics. PET-MAD's energies favour large dipoles more than r²SCAN's do, so it probably exaggerates differences between layers. The slab's free faces can set its gap. The melt's height is fixed by an assumed volume for each oxide, which the added thickness mostly repeats.", "note": "This is one small glass. Its step scatters from glass to glass by 0.6 to 1.2 V, depending on the layer, so only the mean of many is a prediction. A state's shares are as the DFT code divides it among the atoms, and another division would give other shares.", "zero_of_the_shifts": "The blank only adds HfO₂ to HfO₂, which should shift nothing, yet its vacuum step lies 0.26 ± 0.05 V from that of the stack with no layer, for an unknown cause. So the zero of these shifts is unsure by about that much, and those from the blank were mostly more negative than the measured ones.", "threshold_shift_of_all_cells_V": {"mean": -0.499, "standard_error": 0.071, "cells": 128, "mean_from_the_stack_with_no_layer": -0.234}, "r2SCAN": {"vacuum_step_hafnia_less_silica_eV": -0.206, "slab_gap_eV": 3.787, "highest_filled_state_shares": {"O": 0.95, "Si": 0.01, "Hf": 0.02, "Ac": 0.01, "Lu": 0.0}, "lowest_empty_state_shares": {"O": 0.63, "Si": 0.06, "Hf": 0.03, "Ac": 0.21, "Lu": 0.07}, "threshold_shift_V": -1.177, "largest_force_left_eV_per_angstrom": 0.113, "dopants": {"Ac": {"effective_coordination_number": 5.38, "oxygen_bond_angstrom": 2.512, "share_of_its_oxygens_on_Si": 0.59, "share_of_its_oxygens_on_Hf": 0.56}, "Lu": {"effective_coordination_number": 6.07, "oxygen_bond_angstrom": 2.256, "share_of_its_oxygens_on_Si": 0.08, "share_of_its_oxygens_on_Hf": 0.92}}, "Si_O_Si_bridges": 41, "oxygens_on_one_Si": 14, "O_O_bonds": 0}, "structure_from_the_learned_potentials": {"cell_angstrom": [10.5, 10.5, 30.0], "elements": "O O O O O O O O Si O Si O O O Si O Si O O Si O Si O O Si Si Si O O O Si O O O Si O Si O O O Si O O O O O O O O Si Si Si Si O Si O O O O Si O O Si O Si O Si O O O Si Si Hf O O Hf Hf O O O O Hf O O O O O Hf O Hf O O O O Hf O O Hf O Hf O Hf O O O O O O Hf O O O O Hf Hf Hf O Hf O O Hf O O O Hf O Hf O O O Hf Hf O O Hf O Hf O O O Hf O Hf O O O O Ac O Lu Ac Ac O O Ac O O Ac O Ac O O O Lu", "tags": "00101010110110110010100000011110010101010110100010100010111100111010101121212222121221211112112121121212221122221211212211212212212211211112121111111111111111111111", "positions_angstrom": [[5.346, 7.885, 5.653], [6.791, 5.822, 6.054], [6.227, 0.746, 10.348], [0.037, 2.566, 6.869], [6.03, 5.617, 12.225], [3.437, 4.273, 8.288], [8.772, 5.687, 12.182], [1.665, 0.792, 5.901], [4.029, 8.734, 11.564], [0.584, 2.881, 14.873], [1.586, 2.216, 6.663], [7.363, 4.724, 10.205], [0.299, 9.117, 11.11], [2.336, 8.826, 7.399], [7.23, 10.269, 9.524], [1.865, 3.443, 10.247], [7.77, 0.373, 6.502], [4.191, 5.452, 6.03], [7.568, 3.448, 12.683], [1.474, 7.513, 7.876], [4.983, 2.078, 12.395], [8.383, 5.905, 6.323], [7.542, 0.557, 8.097], [5.347, 9.317, 7.85], [9.937, 8.491, 6.113], [5.214, 8.133, 8.964], [2.143, 9.734, 6.038], [0.063, 3.742, 12.022], [5.104, 8.118, 12.584], [4.127, 8.034, 10.106], [9.929, 0.007, 11.211], [5.153, 6.782, 8.049], [8.458, 3.424, 8.189], [8.825, 0.018, 15.84], [2.932, 2.97, 9.103], [4.026, 10.335, 11.42], [5.375, 6.476, 6.452], [6.848, 6.98, 14.363], [8.534, 5.994, 7.948], [2.521, 8.2, 11.991], [9.028, 3.075, 6.691], [1.642, 5.4, 14.337], [9.919, 5.042, 9.868], [8.937, 9.77, 6.203], [0.718, 6.441, 11.717], [9.098, 7.178, 5.576], [3.725, 9.862, 5.597], [1.899, 6.135, 7.096], [8.653, 10.25, 10.279], [8.52, 4.809, 9.059], [5.647, 6.78, 13.392], [2.922, 4.879, 6.857], [5.168, 9.394, 6.221], [10.449, 7.977, 7.568], [10.042, 9.402, 15.704], [0.84, 8.941, 5.334], [6.634, 8.705, 9.677], [9.569, 0.429, 12.711], [9.829, 8.221, 14.613], [1.036, 2.559, 11.368], [6.382, 10.398, 5.788], [2.355, 1.893, 8.05], [1.231, 7.818, 10.996], [4.091, 2.226, 9.976], [0.86, 4.42, 15.367], [8.192, 1.866, 5.994], [4.863, 1.227, 11.058], [2.261, 3.598, 6.065], [1.603, 7.393, 9.49], [8.988, 4.465, 5.839], [10.146, 5.245, 11.457], [7.42, 4.801, 11.857], [3.831, 2.459, 24.241], [1.322, 9.544, 19.033], [2.542, 4.212, 24.611], [4.612, 9.127, 16.742], [1.165, 4.211, 23.141], [0.043, 9.462, 22.844], [7.823, 5.955, 22.65], [7.817, 9.456, 22.65], [3.66, 9.68, 15.051], [3.827, 9.459, 24.241], [4.24, 2.643, 19.33], [5.296, 5.96, 22.843], [4.981, 7.71, 24.662], [6.62, 4.114, 20.899], [2.569, 9.46, 22.658], [5.589, 4.166, 18.961], [9.306, 6.271, 18.612], [3.744, 5.198, 15.94], [6.748, 2.259, 18.846], [7.787, 7.708, 24.602], [5.564, 0.432, 17.154], [1.789, 4.2, 20.855], [1.164, 7.712, 23.143], [6.743, 7.679, 20.967], [2.536, 0.71, 24.612], [2.736, 9.384, 20.505], [1.345, 7.788, 20.998], [3.833, 5.959, 24.239], [6.589, 0.798, 20.999], [6.416, 4.211, 23.136], [1.468, 2.116, 18.923], [10.228, 7.712, 24.666], [4.983, 4.21, 24.663], [2.539, 7.712, 24.614], [9.228, 7.774, 20.622], [1.461, 6.337, 18.918], [9.076, 9.459, 24.233], [2.573, 5.963, 22.657], [0.045, 2.462, 22.845], [5.292, 9.462, 22.846], [1.963, 4.368, 16.619], [9.078, 2.461, 24.234], [5.273, 0.726, 19.305], [0.102, 0.666, 19.429], [4.979, 0.711, 24.665], [2.653, 2.325, 20.528], [7.786, 0.712, 24.598], [10.226, 0.711, 24.662], [0.081, 7.846, 19.066], [1.375, 0.702, 21.058], [7.789, 4.213, 24.611], [6.836, 5.842, 18.912], [6.409, 0.712, 23.133], [7.82, 2.469, 22.65], [8.024, 9.468, 20.603], [0.048, 5.963, 22.85], [10.23, 4.209, 24.664], [6.684, 9.663, 19.122], [1.162, 0.711, 23.14], [9.077, 5.959, 24.236], [9.938, 4.932, 15.97], [3.883, 7.762, 20.708], [6.412, 7.711, 23.132], [4.233, 5.518, 19.514], [2.628, 6.127, 20.536], [3.854, 0.579, 20.721], [4.064, 9.409, 18.691], [2.571, 2.458, 22.659], [8.143, 5.968, 20.436], [5.293, 2.462, 22.845], [8.011, 2.466, 20.511], [9.165, 4.166, 20.416], [6.147, 7.98, 17.066], [5.216, 4.586, 17.023], [0.92, 10.194, 15.361], [1.915, 7.857, 14.631], [2.062, 2.139, 12.52], [7.794, 0.471, 17.661], [8.236, 6.808, 16.266], [3.768, 4.1, 12.529], [10.263, 8.361, 17.0], [9.175, 0.767, 20.885], [2.65, 1.346, 14.785], [4.305, 6.099, 14.042], [9.208, 9.709, 18.853], [8.955, 2.104, 14.063], [3.431, 7.213, 16.404], [0.219, 4.226, 18.488], [0.29, 1.315, 10.653], [9.262, 1.947, 18.508], [3.763, 3.5, 14.708], [5.469, 7.538, 19.27]]}, "structure_after_r2SCAN": {"cell_angstrom": [10.5, 10.5, 30.0], "elements": "O O O O O O O O Si O Si O O O Si O Si O O Si O Si O O Si Si Si O O O Si O O O Si O Si O O O Si O O O O O O O O Si Si Si Si O Si O O O O Si O O Si O Si O Si O O O Si Si Hf O O Hf Hf O O O O Hf O O O O O Hf O Hf O O O O Hf O O Hf O Hf O Hf O O O O O O Hf O O O O Hf Hf Hf O Hf O O Hf O O O Hf O Hf O O O Hf Hf O O Hf O Hf O O O Hf O Hf O O O O Ac O Lu Ac Ac O O Ac O O Ac O Ac O O O Lu", "tags": "00101010110110110010100000011110010101010110100010100010111100111010101121212222121221211112112121121212221122221211212211212212212211211112121111111111111111111111", "positions_angstrom": [[5.346, 7.885, 5.653], [6.791, 5.822, 6.054], [6.174, 0.657, 10.263], [0.037, 2.566, 6.869], [5.89, 6.055, 11.958], [3.437, 4.273, 8.288], [8.685, 5.715, 12.138], [1.665, 0.792, 5.901], [3.867, 8.82, 11.474], [-0.128, 3.396, 14.739], [1.586, 2.216, 6.663], [7.309, 4.813, 10.14], [0.155, 9.086, 11.2], [2.336, 8.826, 7.399], [7.241, 10.228, 9.5], [1.863, 3.415, 10.25], [7.77, 0.373, 6.502], [4.191, 5.452, 6.03], [6.958, 3.799, 12.674], [1.474, 7.513, 7.876], [5.077, 1.78, 12.397], [8.383, 5.905, 6.323], [7.542, 0.557, 8.097], [5.347, 9.317, 7.85], [9.937, 8.491, 6.113], [5.214, 8.133, 8.964], [2.143, 9.734, 6.038], [-0.091, 3.708, 11.931], [4.921, 8.431, 12.611], [4.124, 7.991, 10.094], [9.892, 0.055, 11.226], [5.153, 6.782, 8.049], [8.458, 3.424, 8.189], [8.066, 0.399, 15.835], [2.932, 2.97, 9.103], [3.798, 10.37, 11.085], [5.375, 6.476, 6.452], [6.543, 7.077, 14.3], [8.534, 5.994, 7.948], [2.398, 8.256, 11.917], [9.028, 3.075, 6.691], [1.106, 5.941, 14.515], [9.903, 5.065, 9.844], [8.937, 9.77, 6.203], [0.623, 6.442, 11.69], [9.098, 7.178, 5.576], [3.725, 9.862, 5.597], [1.899, 6.135, 7.096], [8.672, 10.298, 10.219], [8.52, 4.809, 9.059], [5.375, 6.988, 13.274], [2.922, 4.879, 6.857], [5.168, 9.394, 6.221], [10.449, 7.977, 7.568], [9.345, 9.821, 15.79], [0.84, 8.941, 5.334], [6.673, 8.656, 9.627], [9.424, 0.553, 12.662], [9.287, 8.691, 14.641], [1.04, 2.586, 11.435], [6.382, 10.398, 5.788], [2.355, 1.893, 8.05], [1.118, 7.816, 10.982], [4.135, 2.292, 9.976], [0.25, 4.864, 15.384], [8.192, 1.866, 5.994], [4.823, 1.146, 10.978], [2.261, 3.598, 6.065], [1.551, 7.421, 9.483], [8.988, 4.465, 5.839], [10.066, 5.234, 11.446], [7.214, 5.094, 11.772], [3.062, 2.948, 24.217], [0.541, 10.021, 19.028], [1.773, 4.701, 24.587], [3.879, 9.547, 16.683], [0.396, 4.7, 23.117], [-0.726, 9.95, 22.82], [7.054, 6.443, 22.626], [7.048, 9.945, 22.626], [2.919, 10.232, 15.072], [3.058, 9.948, 24.218], [3.481, 3.143, 19.31], [4.527, 6.449, 22.819], [4.212, 8.198, 24.638], [5.862, 4.613, 20.869], [1.8, 9.948, 22.634], [4.836, 4.662, 18.9], [8.606, 6.683, 18.709], [3.118, 5.61, 15.693], [5.98, 2.751, 18.8], [7.018, 8.196, 24.578], [4.789, 0.923, 17.127], [1.056, 4.679, 20.808], [0.395, 8.201, 23.119], [5.974, 8.156, 20.95], [1.767, 1.198, 24.589], [1.976, 9.859, 20.464], [0.586, 8.258, 20.98], [3.064, 6.448, 24.215], [5.809, 1.305, 20.974], [5.647, 4.699, 23.112], [0.746, 2.535, 18.897], [9.459, 8.2, 24.642], [4.214, 4.698, 24.64], [1.77, 8.201, 24.59], [8.459, 8.261, 20.639], [0.768, 6.846, 18.871], [8.307, 9.948, 24.21], [1.804, 6.452, 22.634], [-0.724, 2.95, 22.821], [4.523, 9.95, 22.822], [1.432, 4.526, 16.53], [8.309, 2.949, 24.21], [4.514, 1.221, 19.257], [-0.679, 1.139, 19.434], [4.21, 1.199, 24.642], [1.905, 2.792, 20.504], [7.017, 1.201, 24.575], [9.457, 1.199, 24.639], [-0.67, 8.303, 19.093], [0.61, 1.188, 21.046], [7.02, 4.701, 24.588], [6.114, 6.329, 18.862], [5.64, 1.2, 23.11], [7.051, 2.957, 22.627], [7.254, 9.941, 20.59], [-0.721, 6.451, 22.826], [9.461, 4.697, 24.641], [5.898, 10.148, 19.125], [0.394, 1.2, 23.117], [8.308, 6.447, 24.213], [9.405, 5.398, 16.114], [3.13, 8.255, 20.69], [5.643, 8.2, 23.109], [3.516, 6.013, 19.515], [1.896, 6.608, 20.506], [3.088, 1.045, 20.659], [3.277, 9.84, 18.618], [1.802, 2.946, 22.635], [7.39, 6.416, 20.428], [4.524, 2.95, 22.821], [7.245, 2.943, 20.482], [8.412, 4.616, 20.431], [5.477, 8.491, 17.043], [4.494, 5.1, 16.99], [0.182, 10.715, 15.588], [1.25, 8.467, 14.457], [2.01, 2.32, 12.668], [7.021, 0.918, 17.63], [7.525, 7.161, 16.405], [4.103, 3.909, 12.561], [9.411, 8.792, 17.089], [8.408, 1.252, 20.907], [1.973, 1.968, 15.283], [4.043, 6.227, 13.823], [8.425, 10.202, 18.876], [8.44, 2.201, 13.905], [2.861, 7.656, 16.146], [-0.46, 4.676, 18.49], [0.397, 1.266, 10.71], [8.49, 2.423, 18.527], [3.429, 3.799, 14.724], [4.72, 8.019, 19.243]]}, "run_times": ["melt and quench of 2 cells with the learned potential PET-MAD, 64 runs (164 atoms): 3,224 to 7,169 s each on 4 vCPUs (AMD EPYC, Intel Xeon).", "r²SCAN relaxation, 128 runs (164 atoms): 343 to 2,541 s each on 16 vCPUs (AMD EPYC, Intel Xeon).", "HSE06 single point, 4 runs (164 atoms): 760 to 2,092 s each on 16 vCPUs (AMD EPYC, Intel Xeon)."]}